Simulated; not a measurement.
{"formula": "Y2Cu3Ga6", "space_group": "P-62m", "property": "orbital make-up of the electronic states", "method": {"name": "r²SCAN, with Löwdin's projections of the states", "program": "our DFT code", "known_error": "In our tests on 61 crystals, our DFT code and VASP agreed within 0.05 eV on a centre and 1 point on a share nine times in ten, but another choice of orbitals often changes a share by 10 to 60% of itself, and typically moves a centre by 0.1 eV, or by 0.3 for an early metal's d and 0.7 for a metal's p."}, "notes": ["Our DFT code projects the states on free atoms' orbitals, made orthogonal by Löwdin's method, and our own script averages over energy, so counts and shares are approximate.", "A shell's centre is the mean energy of the middle 80% of its filled states, over all its element's atoms, and its marks are the means around their 10% and 90% points. Its count includes its share of the bonds, so a formally empty shell has one too.", "Energies are from the Fermi level, and states are counted down to −12 eV, or −17 for Y 4d, Ga 4s and Ga 4p. A shell may have gaps between its marks, so its centre is a mean and needn't be a level. Weight in a distant band can pull a mark far out, and the centre too.", "Densities of states are of both spins, and are converged to about 5%, except beside narrow peaks and in dips. Those at the Fermi level are averaged over about 0.1 eV, so beside a steep edge they take in its tail.", "The rest of the states lies in shells that aren't named, such as most elements' outer s, or in no orbital, as between the atoms. Most metals' empty p shells aren't projected on, so their neighbours' counts and shares take in part of that weight.", "The d shell of Y is wide enough to take in part of the neighbours' states, so its weight in the filled states and at the Fermi level can be too high."], "values": {"filled_shells": {"Y 4d": {"electrons_per_atom": 2.1, "centre_eV": -2.43, "lower_mark_eV": -6.6, "upper_mark_eV": -0.3}, "Cu 3d": {"electrons_per_atom": 9.7, "centre_eV": -3.62, "lower_mark_eV": -4.3, "upper_mark_eV": -2.7}, "Ga 4s": {"electrons_per_atom": 1.1, "centre_eV": -6.52, "lower_mark_eV": -10.0, "upper_mark_eV": -2.1}, "Ga 4p": {"electrons_per_atom": 2.3, "centre_eV": -3.28, "lower_mark_eV": -7.9, "upper_mark_eV": -0.6}}, "states_at_the_fermi_level_per_eV_per_atom": 0.5, "mean_states_per_eV_per_atom_in_ranges_from_the_fermi_level": {"−1.5 to 0 eV": 0.44, "−0.3 to 0 eV": 0.45, "0 to 0.3 eV": 0.48, "0 to 1.5 eV": 0.25}, "shares_at_the_fermi_level_percent": {"Ga 4p": 46, "Y 4d": 37, "Cu 3d": 6, "Ga 4s": 5, "the rest": 6}, "states_at_the_fermi_level_per_eV_per_atom_of_its_element": {"Y 4d": 1.02, "Cu 3d": 0.11, "Ga 4s": 0.047, "Ga 4p": 0.42}}, "structure": {"cell": {"a": 7.434, "c": 4.033}, "sites": [["Y", "2c", "1/3", "2/3", 0], ["Cu", "3g", 0.3649, 0, 0.5], ["Ga", "3f", 0.1967, 0, 0], ["Ga", "3g", 0.6872, 0, 0.5]], "relaxed_in": "r²SCAN", "starting_structure": "a calculated one from the Alexandria database"}, "ground_state": {"method": "r²SCAN", "program": "our DFT code", "energy_above_hull_meV_per_atom": 57, "magnetic_order": "none"}, "notes_on_the_results": {"notes": ["Within 1.5 eV of the Fermi level the density of states, per eV and atom and averaged over about 0.1 eV, is highest (0.54) at −1.35 eV. Within 1.5 eV of the Fermi level it is lowest (0.11) at +1.30 eV."]}, "run_times": {"this_property": ["Our DFT code, r²SCAN single point with density of states (11 atoms, 324 k-points, 1,600-point k-mesh for the density of states): 32 s on 16 vCPUs (AMD EPYC)."]}}